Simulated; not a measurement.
{"formula": "NaHg2O2I", "space_group": "P6_222", "property": "orbital make-up of the electronic states", "method": {"name": "r²SCAN, with Löwdin's projections of the states", "program": "our DFT code", "known_error": "In our tests on 61 crystals, our DFT code and VASP agreed within 0.05 eV on a centre and 1 point on a share nine times in ten, but another choice of orbitals often changes a share by 10 to 60% of itself, and typically moves a centre by 0.1 eV, or by 0.3 for an early metal's d and 0.7 for a metal's p."}, "notes": ["Our DFT code projects the states on free atoms' orbitals, made orthogonal by Löwdin's method, and our own script averages over energy, so counts and shares are approximate.", "A shell's centre is the mean energy of the middle 80% of its filled states, over all its element's atoms, and its marks are the means around their 10% and 90% points. Its count includes its share of the bonds, so a formally empty shell has one too.", "What a shell has below the lowest energy that is counted, as in the 2s bands of N, O and F, is left out, so its count can be short.", "Energies are from the valence-band top, and states are counted down to −12 eV, or −17 for Hg 5d. A shell may have gaps between its marks, so its centre is a mean and needn't be a level. Weight in a distant band can pull a mark far out, and the centre too.", "The shares of the highest filled and the lowest empty state are means over any states that are degenerate with them. Those within 0.3 eV can differ, since a flatter band nearby can outweigh that state.", "These states are calculated without spin–orbit coupling, which would split Hg 5d and I 5p.", "The remaining notes are on the crystal's structure and ground state.", "The gap in r²SCAN is typically 20 to 30% too narrow, by our tests.", "With spin–orbit coupling a gap in r²SCAN is usually too narrow, so it needn't be nearer the real one than the gap without."], "caution": "Some of these results are doubtful; see the notes after them.", "values": {"filled_shells": {"Hg 5d": {"electrons_per_atom": 9.7, "centre_eV": -5.87, "lower_mark_eV": -6.8, "upper_mark_eV": -4.2}, "O 2p": {"electrons_per_atom": 5.1, "centre_eV": -2.41, "lower_mark_eV": -6.4, "upper_mark_eV": -0.6}, "I 5p": {"electrons_per_atom": 5.7, "centre_eV": -1.21, "lower_mark_eV": -3.7, "upper_mark_eV": -0.3}}, "shares_within_0.3_eV_of_the_valence_band_top_percent": {"I 5p": 60, "O 2p": 23, "Hg 5d": 12, "the rest": 5}, "shares_within_0.3_eV_of_the_conduction_band_bottom_percent": {"O 2p": 28, "Hg 5d": 13, "I 5p": 2, "the rest": 57}, "shares_of_the_highest_filled_state_percent": {"I 5p": 53, "O 2p": 28, "Hg 5d": 16, "the rest": 3}, "shares_of_the_lowest_empty_state_percent": {"O 2p": 27, "Hg 5d": 14, "the rest": 59}}, "structure": {"cell": {"a": 6.692, "c": 10.117}, "sites": [["Na", "3a", 0, 0, 0], ["Hg", "6f", 0.5, 0, 0.167], ["O", "6j", 0.1497, 0.2994, 0.5], ["I", "3d", 0.5, 0, 0.5]], "relaxed_in": "r²SCAN", "starting_structure": "a measured one from the Crystallography Open Database"}, "ground_state": {"method": "r²SCAN", "program": "our DFT code", "energy_above_hull_meV_per_atom": 0, "magnetic_order": "none"}, "notes_on_the_results": {"notes": ["The rest of the states lies in shells that aren't named, such as most elements' outer s, or in no orbital, as between the atoms. At the conduction-band bottom it is so large that the named shells are a poor description. Most metals' empty p shells aren't projected on, so their neighbours' counts and shares take in part of that weight."]}, "run_times": {"this_property": ["Our DFT code, r²SCAN single point with density of states (18 atoms, 75 k-points, 600-point k-mesh for the density of states): 40 s on 16 vCPUs (AMD EPYC)."]}}